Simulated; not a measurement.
{"material": "amorphous Sc₀.₇Si₀.₃O₁.₄₁N₀.₁₆ on Ge", "family": "amorphous insulators on silicon, germanium and other cubic channels", "design": {"channel": "Ge", "host": "Sc", "guest": "Si", "share": 0.3, "nitrogen": 0.1}, "what": "one cell of amorphous Sc₀.₇Si₀.₃O₁.₄₁N₀.₁₆", "formula": "Sc31N7O62Si13", "method": "Quenched from the melt with the learned potential PET-MAD, which also gave the vibrations, and relaxed with its cell in r²SCAN (our DFT code). The gap with vibrations is from one snapshot, so its difference from the gap at rest is noisy. A gap is at Γ. It passes over one filled level for every 20 anions, and up to as many empty ones that are spread over fewer than ten atoms. Our DFT code is version 0.2.0, and VASP is version 6.6.1, in our patched build r10. PET-MAD gives forces in two ways, as the gradient of its energy and by a quicker direct prediction, which needn't agree with it. This cell was quenched with the gradient, and the glasses in the method's own check against measurements with the direct forces. The optical permittivity is from r²SCAN in VASP.", "check_against_measurements": {"summary": "This method failed its check, against internal photoemission from one group on 12 channels and photoemission from seven groups on silicon. Between channels, a change in the insulator's conduction edge over the channel's valence edge was 0.68 eV off (root mean square), where 0.5 was allowed and predicting no change gives 0.70. A change of insulator was 0.69 eV off for electrons, against 0.64, and 0.87 for holes, against 0.92. Without silica, both were about twice as far off as predicting no change. Against internal photoemission, the conduction edges of insulators other than silica lay 0.5 eV too low on silicon, on average, and 0.5 eV too high on germanium. Barriers for holes were 0.7 eV too high on average, and Al₂O₃'s and HfO₂'s on silicon 0.9 to 2.3 eV too high. Nine of the alloy channels weren't compared, SiGe among them. The channel's gap, which the barrier for electrons subtracts, is unchecked, as are the density, the permittivity and the bonds.", "properties": {}}, "caveats": ["By our own rule, a cell is partly crystallised if its cations' strongest Bragg peak is over half a perfect crystal's. Glassy ones have 0.15 to 0.4 of it, and some lie between.", "The hybrid's gaps of these glasses can miss those of real films by about 2 eV either way. Silica's is 9.9 eV against a measured 8.9 (Afanas'ev and Stesmans, 2000)."], "quench_ps": 14.1, "partly_crystallised": false, "density_g_cm3": 3.355, "optical_permittivity_zz": 3.72, "gap_ev": {"r2scan": 3.604, "hse06": 4.683, "dielectric_dependent_pbe0": 5.618, "dielectric_dependent_pbe0_with_vibrations": 5.5}, "cations": {"Sc": {"anions_around": 5.839, "median_bond_angstrom": 2.141}, "Si": {"anions_around": 4.0, "median_bond_angstrom": 1.645}}, "largest_force_left_ev_angstrom": 0.01, "structure_from_learned_potential": {"lattice_angstrom": [[11.237, 0.0, 0.0], [0.0, 11.237, 0.0], [0.0, 0.0, 11.237]], "sites_fractional": [["Si", 0.8519, 0.7039, 0.8306], ["Sc", 0.3216, 0.9766, 0.4068], ["Sc", 0.0149, 0.0535, 0.505], ["O", 0.7891, 0.611, 0.1704], ["O", 0.2679, 0.1283, 0.0722], ["O", 0.7571, 0.5936, 0.8386], ["Si", 0.0209, 0.895, 0.2543], ["Si", 0.6116, 0.0509, 0.9821], ["O", 0.103, 0.2976, 0.1586], ["Sc", 0.3575, 0.3589, 0.7646], ["O", 0.8202, 0.6135, 0.5908], ["O", 0.1107, 0.6081, 0.3714], ["Si", 0.12, 0.3447, 0.5665], ["Sc", 0.8652, 0.4821, 0.7149], ["Sc", 0.4143, 0.7006, 0.4379], ["O", 0.0847, 0.2133, 0.6241], ["O", 0.4679, 0.6461, 0.8588], ["O", 0.4151, 0.8623, 0.1636], ["O", 0.705, 0.4149, 0.6438], ["O", 0.1902, 0.0328, 0.5077], ["O", 0.1184, 0.0033, 0.2228], ["O", 0.9227, 0.1617, 0.3675], ["Si", 0.7263, 0.668, 0.2953], ["N", 0.6452, 0.7797, 0.238], ["O", 0.6452, 0.0857, 0.3062], ["O", 0.4361, 0.3648, 0.3918], ["N", 0.2784, 0.5297, 0.773], ["O", 0.642, 0.5822, 0.3764], ["Sc", 0.702, 0.5614, 0.0131], ["Sc", 0.5379, 0.1376, 0.6291], ["O", 0.9928, 0.9021, 0.3995], ["O", 0.8774, 0.4034, 0.3163], ["O", 0.4117, 0.1178, 0.4989], ["Si", 0.9283, 0.304, 0.4034], ["Sc", 0.7596, 0.8269, 0.0939], ["O", 0.0431, 0.1697, 0.9211], ["O", 0.4815, 0.3238, 0.6359], ["Sc", 0.9507, 0.5585, 0.2789], ["Sc", 0.516, 0.1994, 0.3575], ["Si", 0.1598, 0.7064, 0.4661], ["Sc", 0.3316, 0.5495, 0.9475], ["Sc", 0.3995, 0.6396, 0.6953], ["Si", 0.7298, 0.2831, 0.5865], ["O", 0.4164, 0.1244, 0.752], ["O", 0.1528, 0.7738, 0.8086], ["O", 0.9015, 0.3445, 0.8236], ["O", 0.8469, 0.0508, 0.8703], ["Sc", 0.1301, 0.6171, 0.7056], ["O", 0.1469, 0.4234, 0.9549], ["O", 0.864, 0.3039, 0.5356], ["Sc", 0.5645, 0.3311, 0.0188], ["Sc", 0.071, 0.7446, 0.9935], ["N", 0.481, 0.8763, 0.4296], ["N", 0.4721, 0.271, 0.1724], ["O", 0.3706, 0.8215, 0.7238], ["Sc", 0.4978, 0.8184, 0.8783], ["Sc", 0.0163, 0.0134, 0.8353], ["O", 0.9725, 0.6251, 0.7981], ["Sc", 0.5537, 0.9354, 0.2643], ["Sc", 0.8349, 0.2266, 0.943], ["N", 0.2689, 0.3465, 0.5718], ["Sc", 0.6557, 0.5679, 0.5516], ["O", 0.3334, 0.9114, 0.9214], ["O", 0.4712, 0.08, 0.0229], ["O", 0.2653, 0.6551, 0.5555], ["O", 0.4568, 0.53, 0.549], ["O", 0.7267, 0.853, 0.4929], ["O", 0.5529, 0.724, 0.5888], ["O", 0.616, 0.7475, 0.0056], ["Si", 0.4065, 0.3921, 0.5303], ["O", 0.236, 0.238, 0.8026], ["Sc", 0.245, 0.8881, 0.0967], ["Sc", 0.0775, 0.3208, 0.8249], ["N", 0.0819, 0.7789, 0.1802], ["O", 0.5942, 0.964, 0.6363], ["O", 0.6364, 0.2441, 0.4847], ["O", 0.0928, 0.9281, 0.9787], ["O", 0.2464, 0.7988, 0.391], ["Sc", 0.8087, 0.086, 0.2356], ["O", 0.43, 0.3835, 0.921], ["Sc", 0.2637, 0.1446, 0.6284], ["Sc", 0.2092, 0.6434, 0.209], ["O", 0.6761, 0.9901, 0.0972], ["Sc", 0.3137, 0.1005, 0.8902], ["N", 0.2601, 0.7015, 0.0396], ["Sc", 0.7664, 0.9905, 0.7261], ["O", 0.056, 0.4441, 0.6569], ["O", 0.2735, 0.4659, 0.1419], ["O", 0.2032, 0.0025, 0.7614], ["O", 0.8542, 0.6898, 0.3639], ["Sc", 0.88, 0.7752, 0.5312], ["O", 0.0649, 0.3455, 0.433], ["O", 0.656, 0.1833, 0.9532], ["Sc", 0.0705, 0.1377, 0.1015], ["O", 0.8868, 0.1714, 0.1069], ["O", 0.8209, 0.8103, 0.7398], ["O", 0.0585, 0.7315, 0.5651], ["O", 0.3909, 0.6236, 0.2796], ["Si", 0.5897, 0.86, 0.5357], ["O", 0.0604, 0.5346, 0.1392], ["O", 0.4003, 0.0705, 0.2632], ["Sc", 0.4954, 0.7055, 0.1415], ["O", 0.9359, 0.9946, 0.6487], ["O", 0.7284, 0.3928, 0.0033], ["Sc", 0.4287, 0.4453, 0.2291], ["O", 0.8781, 0.7532, 0.9664], ["O", 0.717, 0.1734, 0.6812], ["O", 0.5356, 0.5214, 0.1], ["Si", 0.1403, 0.4192, 0.0981], ["O", 0.8872, 0.9268, 0.196], ["Si", 0.3975, 0.1464, 0.1371], ["Si", 0.2575, 0.8711, 0.7987], ["O", 0.6124, 0.961, 0.871]]}, "structure_after_r2scan": {"lattice_angstrom": [[11.085, 0.191, -0.146], [0.191, 11.191, 0.092], [-0.146, 0.092, 11.373]], "sites_fractional": [["Si", 0.8583, 0.7092, 0.8343], ["Sc", 0.3203, 0.9785, 0.4019], ["Sc", 0.0155, 0.0445, 0.5091], ["O", 0.7605, 0.6059, 0.1359], ["O", 0.2657, 0.1343, 0.0718], ["O", 0.7598, 0.6043, 0.8298], ["Si", 0.0263, 0.896, 0.2503], ["Si", 0.6115, 0.0495, 0.9899], ["O", 0.1022, 0.305, 0.1701], ["Sc", 0.3528, 0.3506, 0.7607], ["O", 0.8211, 0.6075, 0.5711], ["O", 0.115, 0.6136, 0.3802], ["Si", 0.1142, 0.3513, 0.5618], ["Sc", 0.862, 0.4913, 0.7145], ["Sc", 0.414, 0.7054, 0.4399], ["O", 0.0861, 0.2099, 0.5867], ["O", 0.4988, 0.6316, 0.8552], ["O", 0.4071, 0.8731, 0.1819], ["O", 0.705, 0.4166, 0.6376], ["O", 0.1924, 0.0144, 0.5146], ["O", 0.119, 0.0085, 0.2267], ["O", 0.9283, 0.1535, 0.3686], ["Si", 0.7171, 0.6398, 0.269], ["N", 0.641, 0.77, 0.2401], ["O", 0.6485, 0.0829, 0.3086], ["O", 0.4355, 0.363, 0.3953], ["N", 0.2866, 0.5298, 0.7785], ["O", 0.6379, 0.5508, 0.3507], ["Sc", 0.6626, 0.5695, 0.9784], ["Sc", 0.535, 0.1352, 0.633], ["O", 0.9966, 0.8889, 0.3926], ["O", 0.8522, 0.3848, 0.3129], ["O", 0.406, 0.118, 0.5016], ["Si", 0.9144, 0.2932, 0.4065], ["Sc", 0.759, 0.8107, 0.0993], ["O", 0.0415, 0.1862, 0.9308], ["O", 0.4808, 0.3259, 0.6373], ["Sc", 0.9704, 0.5183, 0.307], ["Sc", 0.5143, 0.1959, 0.3606], ["Si", 0.1611, 0.7133, 0.4729], ["Sc", 0.3431, 0.5388, 0.9568], ["Sc", 0.4125, 0.6306, 0.6988], ["Si", 0.7255, 0.2792, 0.593], ["O", 0.4121, 0.1344, 0.754], ["O", 0.1606, 0.7733, 0.8152], ["O", 0.9002, 0.3537, 0.8233], ["O", 0.8519, 0.059, 0.8753], ["Sc", 0.1356, 0.6217, 0.7075], ["O", 0.1537, 0.4373, 0.9717], ["O", 0.8588, 0.2874, 0.5379], ["Sc", 0.5597, 0.3274, 0.0208], ["Sc", 0.0784, 0.7553, 0.9909], ["N", 0.4824, 0.8795, 0.4333], ["N", 0.4754, 0.274, 0.1777], ["O", 0.3754, 0.8132, 0.7289], ["Sc", 0.5143, 0.8202, 0.8626], ["Sc", 0.0216, 0.0326, 0.8355], ["O", 0.9771, 0.6265, 0.7962], ["Sc", 0.5598, 0.9302, 0.2696], ["Sc", 0.8316, 0.2348, 0.9421], ["N", 0.2645, 0.3556, 0.567], ["Sc", 0.6565, 0.5577, 0.5283], ["O", 0.3459, 0.9122, 0.9208], ["O", 0.47, 0.0846, 0.0279], ["O", 0.268, 0.6621, 0.5656], ["O", 0.458, 0.5315, 0.5418], ["O", 0.7321, 0.8533, 0.4851], ["O", 0.5636, 0.7182, 0.5809], ["O", 0.6045, 0.7599, 0.0065], ["Si", 0.404, 0.3946, 0.5294], ["O", 0.2178, 0.2392, 0.7914], ["Sc", 0.2461, 0.8984, 0.1005], ["Sc", 0.0779, 0.3412, 0.8432], ["N", 0.0983, 0.7896, 0.1718], ["O", 0.5999, 0.9572, 0.6393], ["O", 0.6326, 0.2344, 0.4931], ["O", 0.1017, 0.9367, 0.9741], ["O", 0.2466, 0.8, 0.394], ["Sc", 0.8064, 0.0826, 0.2291], ["O", 0.4151, 0.3605, 0.9233], ["Sc", 0.2589, 0.1388, 0.6221], ["Sc", 0.2126, 0.6464, 0.2173], ["O", 0.6767, 0.9823, 0.1031], ["Sc", 0.3126, 0.1046, 0.891], ["N", 0.2829, 0.7015, 0.0496], ["Sc", 0.7727, 0.9938, 0.7338], ["O", 0.0548, 0.442, 0.6614], ["O", 0.2788, 0.4658, 0.1613], ["O", 0.2077, 0.0034, 0.7624], ["O", 0.851, 0.6569, 0.338], ["Sc", 0.8814, 0.7557, 0.4898], ["O", 0.0398, 0.3733, 0.433], ["O", 0.6593, 0.1806, 0.968], ["Sc", 0.0685, 0.1485, 0.1074], ["O", 0.8844, 0.1774, 0.1087], ["O", 0.8179, 0.8188, 0.7501], ["O", 0.0548, 0.7348, 0.5666], ["O", 0.3949, 0.6287, 0.2835], ["Si", 0.5969, 0.8576, 0.536], ["O", 0.0616, 0.5381, 0.1588], ["O", 0.3973, 0.0792, 0.2662], ["Sc", 0.4711, 0.7143, 0.1334], ["O", 0.9423, 0.011, 0.6611], ["O", 0.7111, 0.3995, 0.9791], ["Sc", 0.4449, 0.4519, 0.2383], ["O", 0.8887, 0.7545, 0.9685], ["O", 0.711, 0.1778, 0.6949], ["O", 0.5098, 0.5241, 0.0819], ["Si", 0.1461, 0.4256, 0.1133], ["O", 0.8891, 0.9229, 0.1922], ["Si", 0.397, 0.153, 0.1397], ["Si", 0.2643, 0.8704, 0.8035], ["O", 0.6127, 0.9698, 0.8738]]}, "run_times": ["r²SCAN and HSE06 on the channel's crystal in our DFT code (8 atoms): 44 s on 16 vCPUs (Intel Xeon).", "melt and quench of the insulator on the channel with PET-MAD, 10 runs (242 atoms): 646 to 1,311 s each on 16 vCPUs (AMD EPYC, Intel Xeon).", "r²SCAN relaxation of the stack in our DFT code, 10 runs (242 atoms): 276 to 660 s each on 16 vCPUs (Intel Xeon).", "melt, quench and vibrations of the glass with PET-MAD, on its energy's gradient, 6 runs (113 atoms): 3,252 to 3,648 s each on 4 vCPUs (AMD EPYC).", "r²SCAN relaxation of the glass in our DFT code, 6 runs (113 atoms): 219 to 878 s each on 16 vCPUs (AMD EPYC, Intel Xeon).", "levels of the glass in our DFT code, once with HSE06 and twice with dielectric-dependent PBE0, 6 runs (113 atoms): 248 to 478 s each on 16 vCPUs (AMD EPYC, Intel Xeon)."]}